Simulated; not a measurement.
{"material": "amorphous Ta₀.₇Si₀.₃O₂.₃₅ on 4H-SiC", "family": "amorphous insulators on GaN and silicon carbide", "design": {"channel": "4H-SiC", "host": "Ta", "guest": "Si", "share": 0.3, "nitrogen": 0}, "what": "one periodic stack of amorphous Ta₀.₇Si₀.₃O₂.₃₅ and 4H-SiC(0001), with two interfaces", "formula": "Ta20C120H24O80Si129", "method": "Quenched from the melt with the learned potential PET-MAD, and partly relaxed in r²SCAN with the channel's inner planes held. The barriers use this stack's line-up, HSE06 edges for the channel, and dielectric-dependent PBE0 edges for the vibrating glass. The channel is two mirrored halves, whose backs are capped with hydrogen and face each other across a gap.", "check_against_measurements": {"summary": "Barriers for holes were compared with 18 photoemission values from three groups, mostly of simple oxides on GaN. A change of insulator within one group's values was 0.63 eV off, against 1.03 eV for predicting no change, but among the metal oxides alone it was hardly better than predicting no change. Barriers for electrons failed the same check (1.6 eV off, no better than no change), and oxynitrides, the interface's own dipole and the other properties are unchecked.", "properties": {"barrier for holes": {"bar": "missed, with an error in a change of 0.63 eV, where 0.5 was allowed and predicting no change gives 1.03", "least_change_taken_as_resolved": "0.65 eV"}}, "failed": {"barrier for electrons": "an error in a change of 1.63 eV, against a bar of 0.50 and 1.60 for predicting no change"}}, "known_limit": "Against 12 measured cases on GaN and SiC, ten of this method's conduction edges were within about 0.8 eV, as often high as low. MgO's was about 3 eV too low, and that of an oxide of Al and Ti 1.5 eV too high. So a change in the barrier for electrons between insulators was no better than predicting none.", "caveats": ["By our own rule, a cell is partly crystallised if its cations' strongest Bragg peak is over half a perfect crystal's. Glassy ones have 0.15 to 0.4 of it, and some lie between.", "The hybrid's gaps of these glasses can miss those of real films by about 2 eV either way. Silica's is 9.9 eV against a measured 8.9 (Afanas'ev and Stesmans, 2000), and MgO's barriers on GaN are 2.3 eV for holes and 0.1 for electrons, against a measured 1.2 and 2.8 (Supardan and colleagues, 2019)."], "quench_ps": 13.8, "partly_crystallised": false, "strongest_bragg_peak_of_the_cations": 0.257, "barriers_ev": {"electrons": 0.393, "holes": 2.66}, "r2scan_gap_at_one_k_point_ev": 2.354, "largest_force_left_ev_angstrom": 0.116, "structure_from_learned_potential": {"lattice_angstrom": [[9.228, 5.328, 0.0], [-9.228, 5.328, 0.0], [0.0, 0.0, 46.08]], "sites_fractional": [["Si", 0.9985, 0.498, 0.5964], ["Si", 0.1661, 0.8337, 0.5936], ["Si", 0.9995, 0.0012, 0.5937], ["Si", 0.1701, 0.3388, 0.5967], ["Si", 0.3345, 0.6663, 0.5953], ["Si", 0.3325, 0.1645, 0.5941], ["Si", 0.4967, 0.4963, 0.594], ["Si", 0.6695, 0.8351, 0.5951], ["Si", 0.4958, 0.0002, 0.5957], ["Si", 0.6653, 0.3318, 0.5938], ["Si", 0.8338, 0.6692, 0.5944], ["Si", 0.8334, 0.1708, 0.5956], ["C", 0.1658, 0.665, 0.5822], ["C", 0.332, 0.9997, 0.5801], ["C", 0.1671, 0.1695, 0.5823], ["C", 0.3337, 0.5009, 0.5807], ["C", 0.5012, 0.8348, 0.5825], ["C", 0.4987, 0.3317, 0.5805], ["C", 0.6646, 0.6654, 0.5813], ["C", 0.833, 0.0032, 0.5811], ["C", 0.6649, 0.1653, 0.5814], ["C", 0.8335, 0.501, 0.582], ["C", 0.9998, 0.834, 0.5802], ["C", 0.0019, 0.3348, 0.5819], ["Si", 0.1663, 0.6657, 0.5406], ["Si", 0.3333, 0.0002, 0.5398], ["Si", 0.1666, 0.1675, 0.5405], ["Si", 0.3331, 0.5001, 0.5401], ["Si", 0.5004, 0.8337, 0.5407], ["Si", 0.4997, 0.3329, 0.5398], ["Si", 0.666, 0.6664, 0.5402], ["Si", 0.833, 0.0009, 0.5402], ["Si", 0.6662, 0.166, 0.5403], ["Si", 0.8337, 0.5003, 0.5404], ["Si", 1.0, 0.8334, 0.5397], ["Si", 0.0007, 0.3337, 0.5407], ["C", 0.1667, 0.5, 0.5265], ["C", 0.3333, 0.8333, 0.5265], ["C", 0.1667, 1.0, 0.5265], ["C", 0.3333, 0.3333, 0.5265], ["C", 0.5, 0.6667, 0.5265], ["C", 0.5, 0.1667, 0.5265], ["C", 0.6667, 0.5, 0.5265], ["C", 0.8333, 0.8333, 0.5265], ["C", 0.6667, 1.0, 0.5265], ["C", 0.8333, 0.3333, 0.5265], ["C", 0.0, 0.6667, 0.5265], ["C", 0.0, 0.1667, 0.5265], ["Si", 0.1667, 0.5, 0.4854], ["Si", 0.3333, 0.8333, 0.4854], ["Si", 0.1667, 1.0, 0.4854], ["Si", 0.3333, 0.3333, 0.4854], ["Si", 0.5, 0.6667, 0.4854], ["Si", 0.5, 0.1667, 0.4854], ["Si", 0.6667, 0.5, 0.4854], ["Si", 0.8333, 0.8333, 0.4854], ["Si", 0.6667, 1.0, 0.4854], ["Si", 0.8333, 0.3333, 0.4854], ["Si", 0.0, 0.6667, 0.4854], ["Si", 0.0, 0.1667, 0.4854], ["C", 0.1667, 0.6667, 0.4717], ["C", 0.3333, 0.0, 0.4717], ["C", 0.1667, 0.1667, 0.4717], ["C", 0.3333, 0.5, 0.4717], ["C", 0.5, 0.8333, 0.4717], ["C", 0.5, 0.3333, 0.4717], ["C", 0.6667, 0.6667, 0.4717], ["C", 0.8333, 0.0, 0.4717], ["C", 0.6667, 0.1667, 0.4717], ["C", 0.8333, 0.5, 0.4717], ["C", 0.0, 0.8333, 0.4717], ["C", 0.0, 0.3333, 0.4717], ["Si", 0.1667, 0.6667, 0.4308], ["Si", 0.3333, 0.0, 0.4308], ["Si", 0.1667, 0.1667, 0.4308], ["Si", 0.3333, 0.5, 0.4308], ["Si", 0.5, 0.8333, 0.4308], ["Si", 0.5, 0.3333, 0.4308], ["Si", 0.6667, 0.6667, 0.4308], ["Si", 0.8333, 0.0, 0.4308], ["Si", 0.6667, 0.1667, 0.4308], ["Si", 0.8333, 0.5, 0.4308], ["Si", 0.0, 0.8333, 0.4308], ["Si", 0.0, 0.3333, 0.4308], ["C", 1.0, 0.5, 0.4172], ["C", 0.1667, 0.8333, 0.4172], ["C", 0.0, 0.0, 0.4172], ["C", 0.1667, 0.3333, 0.4172], ["C", 0.3333, 0.6667, 0.4172], ["C", 0.3333, 0.1667, 0.4172], ["C", 0.5, 0.5, 0.4172], ["C", 0.6667, 0.8333, 0.4172], ["C", 0.5, 1.0, 0.4172], ["C", 0.6667, 0.3333, 0.4172], ["C", 0.8333, 0.6667, 0.4172], ["C", 0.8333, 0.1667, 0.4172], ["Si", 1.0, 0.5, 0.3761], ["Si", 0.1667, 0.8333, 0.3761], ["Si", 0.0, 0.0, 0.3761], ["Si", 0.1667, 0.3333, 0.3761], ["Si", 0.3333, 0.6667, 0.3761], ["Si", 0.3333, 0.1667, 0.3761], ["Si", 0.5, 0.5, 0.3761], ["Si", 0.6667, 0.8333, 0.3761], ["Si", 0.5, 1.0, 0.3761], ["Si", 0.6667, 0.3333, 0.3761], ["Si", 0.8333, 0.6667, 0.3761], ["Si", 0.8333, 0.1667, 0.3761], ["C", 0.1667, 0.6667, 0.3625], ["C", 0.3333, 0.0, 0.3625], ["C", 0.1667, 0.1667, 0.3625], ["C", 0.3333, 0.5, 0.3625], ["C", 0.5, 0.8333, 0.3625], ["C", 0.5, 0.3333, 0.3625], ["C", 0.6667, 0.6667, 0.3625], ["C", 0.8333, 0.0, 0.3625], ["C", 0.6667, 0.1667, 0.3625], ["C", 0.8333, 0.5, 0.3625], ["C", 0.0, 0.8333, 0.3625], ["C", 0.0, 0.3333, 0.3625], ["H", 0.1667, 0.6667, 0.3392], ["H", 0.3333, 0.0, 0.3392], ["H", 0.1667, 0.1667, 0.3392], ["H", 0.3333, 0.5, 0.3392], ["H", 0.5, 0.8333, 0.3392], ["H", 0.5, 0.3333, 0.3392], ["H", 0.6667, 0.6667, 0.3392], ["H", 0.8333, 0.0, 0.3392], ["H", 0.6667, 0.1667, 0.3392], ["H", 0.8333, 0.5, 0.3392], ["H", 0.0, 0.8333, 0.3392], ["H", 0.0, 0.3333, 0.3392], ["Si", 0.9994, 0.505, 0.999], ["Si", 0.1622, 0.833, 0.9983], ["Si", 0.9988, 0.0082, 0.9992], ["Si", 0.1636, 0.3372, 0.0022], ["Si", 0.3324, 0.6654, 0.0001], ["Si", 0.326, 0.1723, 0.9987], ["Si", 0.5028, 0.5037, 0.0008], ["Si", 0.6704, 0.8411, 0.9991], ["Si", 0.4948, 0.0022, 0.9971], ["Si", 0.6655, 0.3359, 0.0004], ["Si", 0.8324, 0.6713, 0.0002], ["Si", 0.8317, 0.169, 0.0002], ["C", 0.1669, 0.6692, 0.0132], ["C", 0.3294, 0.0027, 0.0114], ["C", 0.1632, 0.1696, 0.0148], ["C", 0.3352, 0.5023, 0.0142], ["C", 0.4992, 0.8369, 0.0118], ["C", 0.4982, 0.3342, 0.0135], ["C", 0.667, 0.6724, 0.0137], ["C", 0.8332, 0.004, 0.0144], ["C", 0.6622, 0.1672, 0.0125], ["C", 0.8324, 0.5031, 0.0136], ["C", 0.9992, 0.8384, 0.0126], ["C", 0.9964, 0.3381, 0.0139], ["Si", 0.1666, 0.6671, 0.0543], ["Si", 0.3326, 0.0004, 0.0535], ["Si", 0.1659, 0.1666, 0.0549], ["Si", 0.334, 0.5005, 0.0549], ["Si", 0.5, 0.8345, 0.0538], ["Si", 0.4994, 0.333, 0.0545], ["Si", 0.667, 0.6681, 0.0546], ["Si", 0.8336, 0.0005, 0.0547], ["Si", 0.6653, 0.1662, 0.0541], ["Si", 0.8333, 0.5004, 0.0545], ["Si", 0.0001, 0.8346, 0.0541], ["Si", 0.9989, 0.3342, 0.0546], ["C", 0.1667, 0.5, 0.0682], ["C", 0.3333, 0.8333, 0.0682], ["C", 0.1667, 1.0, 0.0682], ["C", 0.3333, 0.3333, 0.0682], ["C", 0.5, 0.6667, 0.0682], ["C", 0.5, 0.1667, 0.0682], ["C", 0.6667, 0.5, 0.0682], ["C", 0.8333, 0.8333, 0.0682], ["C", 0.6667, 1.0, 0.0682], ["C", 0.8333, 0.3333, 0.0682], ["C", 0.0, 0.6667, 0.0682], ["C", 0.0, 0.1667, 0.0682], ["Si", 0.1667, 0.5, 0.1093], ["Si", 0.3333, 0.8333, 0.1093], ["Si", 0.1667, 1.0, 0.1093], ["Si", 0.3333, 0.3333, 0.1093], ["Si", 0.5, 0.6667, 0.1093], ["Si", 0.5, 0.1667, 0.1093], ["Si", 0.6667, 0.5, 0.1093], ["Si", 0.8333, 0.8333, 0.1093], ["Si", 0.6667, 1.0, 0.1093], ["Si", 0.8333, 0.3333, 0.1093], ["Si", 0.0, 0.6667, 0.1093], ["Si", 0.0, 0.1667, 0.1093], ["C", 0.1667, 0.6667, 0.123], ["C", 0.3333, 0.0, 0.123], ["C", 0.1667, 0.1667, 0.123], ["C", 0.3333, 0.5, 0.123], ["C", 0.5, 0.8333, 0.123], ["C", 0.5, 0.3333, 0.123], ["C", 0.6667, 0.6667, 0.123], ["C", 0.8333, 0.0, 0.123], ["C", 0.6667, 0.1667, 0.123], ["C", 0.8333, 0.5, 0.123], ["C", 0.0, 0.8333, 0.123], ["C", 0.0, 0.3333, 0.123], ["Si", 0.1667, 0.6667, 0.1639], ["Si", 0.3333, 0.0, 0.1639], ["Si", 0.1667, 0.1667, 0.1639], ["Si", 0.3333, 0.5, 0.1639], ["Si", 0.5, 0.8333, 0.1639], ["Si", 0.5, 0.3333, 0.1639], ["Si", 0.6667, 0.6667, 0.1639], ["Si", 0.8333, 0.0, 0.1639], ["Si", 0.6667, 0.1667, 0.1639], ["Si", 0.8333, 0.5, 0.1639], ["Si", 0.0, 0.8333, 0.1639], ["Si", 0.0, 0.3333, 0.1639], ["C", 1.0, 0.5, 0.1775], ["C", 0.1667, 0.8333, 0.1775], ["C", 0.0, 0.0, 0.1775], ["C", 0.1667, 0.3333, 0.1775], ["C", 0.3333, 0.6667, 0.1775], ["C", 0.3333, 0.1667, 0.1775], ["C", 0.5, 0.5, 0.1775], ["C", 0.6667, 0.8333, 0.1775], ["C", 0.5, 1.0, 0.1775], ["C", 0.6667, 0.3333, 0.1775], ["C", 0.8333, 0.6667, 0.1775], ["C", 0.8333, 0.1667, 0.1775], ["Si", 1.0, 0.5, 0.2186], ["Si", 0.1667, 0.8333, 0.2186], ["Si", 0.0, 0.0, 0.2186], ["Si", 0.1667, 0.3333, 0.2186], ["Si", 0.3333, 0.6667, 0.2186], ["Si", 0.3333, 0.1667, 0.2186], ["Si", 0.5, 0.5, 0.2186], ["Si", 0.6667, 0.8333, 0.2186], ["Si", 0.5, 1.0, 0.2186], ["Si", 0.6667, 0.3333, 0.2186], ["Si", 0.8333, 0.6667, 0.2186], ["Si", 0.8333, 0.1667, 0.2186], ["C", 0.1667, 0.6667, 0.2322], ["C", 0.3333, 0.0, 0.2322], ["C", 0.1667, 0.1667, 0.2322], ["C", 0.3333, 0.5, 0.2322], ["C", 0.5, 0.8333, 0.2322], ["C", 0.5, 0.3333, 0.2322], ["C", 0.6667, 0.6667, 0.2322], ["C", 0.8333, 0.0, 0.2322], ["C", 0.6667, 0.1667, 0.2322], ["C", 0.8333, 0.5, 0.2322], ["C", 0.0, 0.8333, 0.2322], ["C", 0.0, 0.3333, 0.2322], ["H", 0.1667, 0.6667, 0.2555], ["H", 0.3333, 0.0, 0.2555], ["H", 0.1667, 0.1667, 0.2555], ["H", 0.3333, 0.5, 0.2555], ["H", 0.5, 0.8333, 0.2555], ["H", 0.5, 0.3333, 0.2555], ["H", 0.6667, 0.6667, 0.2555], ["H", 0.8333, 0.0, 0.2555], ["H", 0.6667, 0.1667, 0.2555], ["H", 0.8333, 0.5, 0.2555], ["H", 0.0, 0.8333, 0.2555], ["H", 0.0, 0.3333, 0.2555], ["O", 0.4586, 0.1612, 0.6781], ["O", 0.1451, 0.987, 0.8097], ["O", 0.834, 0.1926, 0.6306], ["Ta", 0.3333, 0.5208, 0.659], ["O", 0.2663, 0.8128, 0.8474], ["Ta", 0.3097, 0.9807, 0.6562], ["O", 0.0528, 0.1075, 0.7727], ["O", 0.1374, 0.3501, 0.731], ["O", 0.6677, 0.3489, 0.9639], ["O", 0.2802, 0.3971, 0.9179], ["O", 0.4276, 0.7425, 0.729], ["O", 0.3062, 0.2232, 0.7375], ["O", 0.3585, 0.2104, 0.7999], ["O", 0.1991, 0.1059, 0.9108], ["O", 0.3418, 0.1619, 0.6301], ["O", 0.2201, 0.9322, 0.7577], ["Ta", 0.3397, 0.6157, 0.9248], ["Ta", 0.5154, 0.3352, 0.6554], ["O", 0.9138, 0.819, 0.8469], ["O", 0.4328, 0.5166, 0.7297], ["O", 0.1438, 0.8121, 0.963], ["O", 0.8626, 0.5633, 0.7489], ["O", 0.9992, 0.0312, 0.9636], ["O", 0.0434, 0.7235, 0.7967], ["O", 0.0127, 0.3183, 0.7932], ["O", 0.236, 0.5405, 0.6896], ["O", 0.4046, 0.0449, 0.9062], ["O", 0.5167, 0.6528, 0.6756], ["Si", 0.4871, 0.9815, 0.9262], ["O", 0.656, 0.0414, 0.918], ["O", 0.4797, 0.4706, 0.63], ["O", 0.1519, 0.9667, 0.6783], ["O", 0.713, 0.8817, 0.7426], ["O", 0.8009, 0.8821, 0.9061], ["Si", 0.0129, 0.9311, 0.6977], ["O", 0.8275, 0.6628, 0.9646], ["O", 0.372, 0.3577, 0.6835], ["O", 0.1576, 0.3408, 0.9675], ["O", 0.9946, 0.2777, 0.6823], ["O", 0.1411, 0.6464, 0.7374], ["Si", 0.4153, 0.3629, 0.7187], ["O", 0.549, 0.408, 0.909], ["O", 0.324, 0.5737, 0.8776], ["O", 0.2578, 0.5434, 0.7761], ["O", 0.6382, 0.9247, 0.6914], ["O", 0.8459, 0.5701, 0.9174], ["Ta", 0.2221, 0.1787, 0.8322], ["O", 0.5678, 0.3611, 0.7243], ["Ta", 0.1817, 0.6319, 0.864], ["O", 0.1238, 0.8299, 0.9059], ["Ta", 0.752, 0.804, 0.8682], ["O", 0.7912, 0.0646, 0.7857], ["O", 0.2042, 0.0092, 0.861], ["O", 0.8242, 0.1584, 0.9655], ["O", 0.5962, 0.0518, 0.7405], ["O", 0.9842, 0.4826, 0.6319], ["O", 0.3029, 0.1862, 0.9642], ["Si", 0.1737, 0.4409, 0.8036], ["O", 0.0022, 0.5246, 0.9635], ["O", 0.6, 0.6038, 0.8625], ["O", 0.1753, 0.8443, 0.6289], ["O", 0.7066, 0.2011, 0.6812], ["Ta", 0.2275, 0.1008, 0.7704], ["O", 0.6942, 0.9056, 0.8494], ["O", 0.6631, 0.4836, 0.6742], ["O", 0.5183, 0.6368, 0.9162], ["O", 0.6978, 0.838, 0.6305], ["Ta", 0.5593, 0.0382, 0.6996], ["O", 0.4002, 0.8118, 0.9174], ["Ta", 0.8823, 0.3358, 0.6619], ["O", 0.3401, 0.6553, 0.6307], ["O", 0.0176, 0.1252, 0.828], ["Ta", 0.6692, 0.4949, 0.9416], ["Si", 0.7383, 0.0381, 0.7519], ["O", 0.9835, 0.9838, 0.6291], ["Ta", 0.05, 0.7332, 0.755], ["O", 0.9831, 0.1662, 0.9199], ["Si", 0.2387, 0.9954, 0.8962], ["Ta", 0.0809, 0.8151, 0.835], ["Ta", 0.1619, 0.2112, 0.9387], ["Si", 0.9595, 0.1473, 0.7963], ["O", 0.3297, 0.6445, 0.9647], ["O", 0.3418, 0.2971, 0.8635], ["O", 0.9978, 0.8241, 0.7242], ["Ta", 0.5915, 0.7426, 0.7127], ["O", 0.4706, 0.9965, 0.6306], ["O", 0.866, 0.8531, 0.6775], ["O", 0.1916, 0.3637, 0.632], ["O", 0.6563, 0.33, 0.6294], ["O", 0.2568, 0.3626, 0.8163], ["Si", 0.0077, 0.2167, 0.7141], ["Ta", 0.8053, 0.0185, 0.9357], ["O", 0.8864, 0.4766, 0.6902], ["O", 0.839, 0.6952, 0.6298], ["Ta", 0.2588, 0.5566, 0.7347], ["O", 0.369, 0.8977, 0.6858], ["O", 0.482, 0.0015, 0.9614], ["Ta", 0.0342, 0.666, 0.9333], ["O", 0.1547, 0.5278, 0.8301], ["O", 0.0328, 0.0817, 0.7095], ["O", 0.0059, 0.6308, 0.8573], ["O", 0.7143, 0.6595, 0.7172], ["Si", 0.8433, 0.8406, 0.6429], ["O", 0.1361, 0.5899, 0.9095], ["Ta", 0.7544, 0.5101, 0.7136], ["O", 0.5282, 0.5082, 0.9655], ["O", 0.8626, 0.1675, 0.7324], ["O", 0.6903, 0.8622, 0.9639], ["Ta", 0.4424, 0.4705, 0.8851]]}, "structure_after_r2scan": {"lattice_angstrom": [[9.228, 5.328, 0.0], [-9.228, 5.328, 0.0], [0.0, 0.0, 46.08]], "sites_fractional": [["Si", 0.9999, 0.4955, 0.5964], ["Si", 0.1677, 0.8315, 0.5936], ["Si", 0.0009, 0.9989, 0.5939], ["Si", 0.1717, 0.3364, 0.5966], ["Si", 0.3367, 0.6646, 0.5952], ["Si", 0.334, 0.1619, 0.5942], ["Si", 0.4989, 0.4942, 0.5939], ["Si", 0.6715, 0.8333, 0.5952], ["Si", 0.4981, 0.9979, 0.5953], ["Si", 0.667, 0.3296, 0.5933], ["Si", 0.8354, 0.6673, 0.5944], ["Si", 0.8353, 0.1679, 0.5952], ["C", 0.1675, 0.663, 0.5824], ["C", 0.3335, 0.9978, 0.5801], ["C", 0.1685, 0.1673, 0.5826], ["C", 0.3356, 0.4992, 0.5809], ["C", 0.503, 0.8327, 0.5825], ["C", 0.5, 0.3297, 0.5805], ["C", 0.666, 0.6635, 0.5814], ["C", 0.8347, 0.001, 0.5811], ["C", 0.6668, 0.1634, 0.5812], ["C", 0.8351, 0.4995, 0.582], ["C", 0.0016, 0.8323, 0.5803], ["C", 0.0035, 0.3328, 0.5818], ["Si", 0.1665, 0.6653, 0.5406], ["Si", 0.3334, 0.9999, 0.5397], ["Si", 0.1668, 0.167, 0.5406], ["Si", 0.3334, 0.4998, 0.5401], ["Si", 0.5008, 0.8332, 0.5406], ["Si", 0.4997, 0.3324, 0.5398], ["Si", 0.6661, 0.6659, 0.5402], ["Si", 0.8333, 0.0005, 0.5402], ["Si", 0.6664, 0.1656, 0.5402], ["Si", 0.8341, 0.5002, 0.5404], ["Si", 0.0003, 0.8331, 0.5398], ["Si", 0.001, 0.3333, 0.5406], ["C", 0.1667, 0.5, 0.5265], ["C", 0.3333, 0.8333, 0.5265], ["C", 0.1667, 1.0, 0.5265], ["C", 0.3333, 0.3333, 0.5265], ["C", 0.5, 0.6667, 0.5265], ["C", 0.5, 0.1667, 0.5265], ["C", 0.6667, 0.5, 0.5265], ["C", 0.8333, 0.8333, 0.5265], ["C", 0.6667, 1.0, 0.5265], ["C", 0.8333, 0.3333, 0.5265], ["C", 0.0, 0.6667, 0.5265], ["C", 0.0, 0.1667, 0.5265], ["Si", 0.1667, 0.5, 0.4854], ["Si", 0.3333, 0.8333, 0.4854], ["Si", 0.1667, 1.0, 0.4854], ["Si", 0.3333, 0.3333, 0.4854], ["Si", 0.5, 0.6667, 0.4854], ["Si", 0.5, 0.1667, 0.4854], ["Si", 0.6667, 0.5, 0.4854], ["Si", 0.8333, 0.8333, 0.4854], ["Si", 0.6667, 1.0, 0.4854], ["Si", 0.8333, 0.3333, 0.4854], ["Si", 0.0, 0.6667, 0.4854], ["Si", 0.0, 0.1667, 0.4854], ["C", 0.1667, 0.6667, 0.4717], ["C", 0.3333, 0.0, 0.4717], ["C", 0.1667, 0.1667, 0.4717], ["C", 0.3333, 0.5, 0.4717], ["C", 0.5, 0.8333, 0.4717], ["C", 0.5, 0.3333, 0.4717], ["C", 0.6667, 0.6667, 0.4717], ["C", 0.8333, 0.0, 0.4717], ["C", 0.6667, 0.1667, 0.4717], ["C", 0.8333, 0.5, 0.4717], ["C", 0.0, 0.8333, 0.4717], ["C", 0.0, 0.3333, 0.4717], ["Si", 0.1667, 0.6667, 0.4308], ["Si", 0.3333, 0.0, 0.4308], ["Si", 0.1667, 0.1667, 0.4308], ["Si", 0.3333, 0.5, 0.4308], ["Si", 0.5, 0.8333, 0.4308], ["Si", 0.5, 0.3333, 0.4308], ["Si", 0.6667, 0.6667, 0.4308], ["Si", 0.8333, 0.0, 0.4308], ["Si", 0.6667, 0.1667, 0.4308], ["Si", 0.8333, 0.5, 0.4308], ["Si", 0.0, 0.8333, 0.4308], ["Si", 0.0, 0.3333, 0.4308], ["C", 1.0, 0.5, 0.4172], ["C", 0.1667, 0.8333, 0.4172], ["C", 0.0, 0.0, 0.4172], ["C", 0.1667, 0.3333, 0.4172], ["C", 0.3333, 0.6667, 0.4172], ["C", 0.3333, 0.1667, 0.4172], ["C", 0.5, 0.5, 0.4172], ["C", 0.6667, 0.8333, 0.4172], ["C", 0.5, 1.0, 0.4172], ["C", 0.6667, 0.3333, 0.4172], ["C", 0.8333, 0.6667, 0.4172], ["C", 0.8333, 0.1667, 0.4172], ["Si", 1.0, 0.5, 0.3761], ["Si", 0.1667, 0.8333, 0.3761], ["Si", 0.0, 0.0, 0.3761], ["Si", 0.1667, 0.3333, 0.3761], ["Si", 0.3333, 0.6667, 0.3761], ["Si", 0.3333, 0.1667, 0.3761], ["Si", 0.5, 0.5, 0.3761], ["Si", 0.6667, 0.8333, 0.3761], ["Si", 0.5, 1.0, 0.3761], ["Si", 0.6667, 0.3333, 0.3761], ["Si", 0.8333, 0.6667, 0.3761], ["Si", 0.8333, 0.1667, 0.3761], ["C", 0.1667, 0.6667, 0.3625], ["C", 0.3333, 0.0, 0.3625], ["C", 0.1667, 0.1667, 0.3625], ["C", 0.3333, 0.5, 0.3625], ["C", 0.5, 0.8333, 0.3625], ["C", 0.5, 0.3333, 0.3625], ["C", 0.6667, 0.6667, 0.3625], ["C", 0.8333, 0.0, 0.3625], ["C", 0.6667, 0.1667, 0.3625], ["C", 0.8333, 0.5, 0.3625], ["C", 0.0, 0.8333, 0.3625], ["C", 0.0, 0.3333, 0.3625], ["H", 0.1667, 0.6667, 0.3392], ["H", 0.3333, 0.0, 0.3392], ["H", 0.1667, 0.1667, 0.3392], ["H", 0.3333, 0.5, 0.3392], ["H", 0.5, 0.8333, 0.3392], ["H", 0.5, 0.3333, 0.3392], ["H", 0.6667, 0.6667, 0.3392], ["H", 0.8333, 0.0, 0.3392], ["H", 0.6667, 0.1667, 0.3392], ["H", 0.8333, 0.5, 0.3392], ["H", 0.0, 0.8333, 0.3392], ["H", 0.0, 0.3333, 0.3392], ["Si", 0.9991, 0.502, 0.9994], ["Si", 0.1614, 0.83, 0.9981], ["Si", 0.9985, 0.0052, 0.9996], ["Si", 0.1638, 0.3345, 0.0018], ["Si", 0.3328, 0.6635, 0.0004], ["Si", 0.3262, 0.1688, 0.9992], ["Si", 0.5014, 0.5005, 0.0015], ["Si", 0.6702, 0.8384, 0.9995], ["Si", 0.4953, 0.9996, 0.9972], ["Si", 0.6656, 0.335, 0.0005], ["Si", 0.8305, 0.669, 0.0009], ["Si", 0.8317, 0.1667, 0.0002], ["C", 0.167, 0.6673, 0.013], ["C", 0.3294, 0.9998, 0.0112], ["C", 0.1634, 0.1675, 0.0147], ["C", 0.3339, 0.4997, 0.0142], ["C", 0.4992, 0.835, 0.0119], ["C", 0.4977, 0.3314, 0.0137], ["C", 0.6655, 0.67, 0.0141], ["C", 0.8331, 0.002, 0.0144], ["C", 0.6626, 0.166, 0.0122], ["C", 0.8326, 0.5015, 0.0137], ["C", 0.9991, 0.8361, 0.0125], ["C", 0.9968, 0.3356, 0.0136], ["Si", 0.1667, 0.6668, 0.0543], ["Si", 0.3324, 0.9996, 0.0535], ["Si", 0.1658, 0.1663, 0.0549], ["Si", 0.3337, 0.4999, 0.055], ["Si", 0.5, 0.8339, 0.0539], ["Si", 0.4993, 0.3324, 0.0546], ["Si", 0.6667, 0.6677, 0.0548], ["Si", 0.8336, 0.0002, 0.0547], ["Si", 0.6653, 0.1661, 0.054], ["Si", 0.8333, 0.5, 0.0546], ["Si", 0.0001, 0.8342, 0.0541], ["Si", 0.999, 0.3337, 0.0546], ["C", 0.1667, 0.5, 0.0682], ["C", 0.3333, 0.8333, 0.0682], ["C", 0.1667, 1.0, 0.0682], ["C", 0.3333, 0.3333, 0.0682], ["C", 0.5, 0.6667, 0.0682], ["C", 0.5, 0.1667, 0.0682], ["C", 0.6667, 0.5, 0.0682], ["C", 0.8333, 0.8333, 0.0682], ["C", 0.6667, 1.0, 0.0682], ["C", 0.8333, 0.3333, 0.0682], ["C", 0.0, 0.6667, 0.0682], ["C", 0.0, 0.1667, 0.0682], ["Si", 0.1667, 0.5, 0.1093], ["Si", 0.3333, 0.8333, 0.1093], ["Si", 0.1667, 1.0, 0.1093], ["Si", 0.3333, 0.3333, 0.1093], ["Si", 0.5, 0.6667, 0.1093], ["Si", 0.5, 0.1667, 0.1093], ["Si", 0.6667, 0.5, 0.1093], ["Si", 0.8333, 0.8333, 0.1093], ["Si", 0.6667, 1.0, 0.1093], ["Si", 0.8333, 0.3333, 0.1093], ["Si", 0.0, 0.6667, 0.1093], ["Si", 0.0, 0.1667, 0.1093], ["C", 0.1667, 0.6667, 0.123], ["C", 0.3333, 0.0, 0.123], ["C", 0.1667, 0.1667, 0.123], ["C", 0.3333, 0.5, 0.123], ["C", 0.5, 0.8333, 0.123], ["C", 0.5, 0.3333, 0.123], ["C", 0.6667, 0.6667, 0.123], ["C", 0.8333, 0.0, 0.123], ["C", 0.6667, 0.1667, 0.123], ["C", 0.8333, 0.5, 0.123], ["C", 0.0, 0.8333, 0.123], ["C", 0.0, 0.3333, 0.123], ["Si", 0.1667, 0.6667, 0.1639], ["Si", 0.3333, 0.0, 0.1639], ["Si", 0.1667, 0.1667, 0.1639], ["Si", 0.3333, 0.5, 0.1639], ["Si", 0.5, 0.8333, 0.1639], ["Si", 0.5, 0.3333, 0.1639], ["Si", 0.6667, 0.6667, 0.1639], ["Si", 0.8333, 0.0, 0.1639], ["Si", 0.6667, 0.1667, 0.1639], ["Si", 0.8333, 0.5, 0.1639], ["Si", 0.0, 0.8333, 0.1639], ["Si", 0.0, 0.3333, 0.1639], ["C", 1.0, 0.5, 0.1775], ["C", 0.1667, 0.8333, 0.1775], ["C", 0.0, 0.0, 0.1775], ["C", 0.1667, 0.3333, 0.1775], ["C", 0.3333, 0.6667, 0.1775], ["C", 0.3333, 0.1667, 0.1775], ["C", 0.5, 0.5, 0.1775], ["C", 0.6667, 0.8333, 0.1775], ["C", 0.5, 1.0, 0.1775], ["C", 0.6667, 0.3333, 0.1775], ["C", 0.8333, 0.6667, 0.1775], ["C", 0.8333, 0.1667, 0.1775], ["Si", 1.0, 0.5, 0.2186], ["Si", 0.1667, 0.8333, 0.2186], ["Si", 0.0, 0.0, 0.2186], ["Si", 0.1667, 0.3333, 0.2186], ["Si", 0.3333, 0.6667, 0.2186], ["Si", 0.3333, 0.1667, 0.2186], ["Si", 0.5, 0.5, 0.2186], ["Si", 0.6667, 0.8333, 0.2186], ["Si", 0.5, 1.0, 0.2186], ["Si", 0.6667, 0.3333, 0.2186], ["Si", 0.8333, 0.6667, 0.2186], ["Si", 0.8333, 0.1667, 0.2186], ["C", 0.1667, 0.6667, 0.2322], ["C", 0.3333, 0.0, 0.2322], ["C", 0.1667, 0.1667, 0.2322], ["C", 0.3333, 0.5, 0.2322], ["C", 0.5, 0.8333, 0.2322], ["C", 0.5, 0.3333, 0.2322], ["C", 0.6667, 0.6667, 0.2322], ["C", 0.8333, 0.0, 0.2322], ["C", 0.6667, 0.1667, 0.2322], ["C", 0.8333, 0.5, 0.2322], ["C", 0.0, 0.8333, 0.2322], ["C", 0.0, 0.3333, 0.2322], ["H", 0.1667, 0.6667, 0.2555], ["H", 0.3333, 0.0, 0.2555], ["H", 0.1667, 0.1667, 0.2555], ["H", 0.3333, 0.5, 0.2555], ["H", 0.5, 0.8333, 0.2555], ["H", 0.5, 0.3333, 0.2555], ["H", 0.6667, 0.6667, 0.2555], ["H", 0.8333, 0.0, 0.2555], ["H", 0.6667, 0.1667, 0.2555], ["H", 0.8333, 0.5, 0.2555], ["H", 0.0, 0.8333, 0.2555], ["H", 0.0, 0.3333, 0.2555], ["O", 0.4695, 0.1554, 0.6776], ["O", 0.1468, 0.9718, 0.8096], ["O", 0.8393, 0.1857, 0.6305], ["Ta", 0.3408, 0.5179, 0.6581], ["O", 0.2769, 0.8025, 0.8484], ["Ta", 0.3161, 0.9748, 0.6559], ["O", 0.0646, 0.0994, 0.7728], ["O", 0.1522, 0.3409, 0.7304], ["O", 0.6697, 0.353, 0.964], ["O", 0.2908, 0.3879, 0.9178], ["O", 0.441, 0.7341, 0.7289], ["O", 0.3201, 0.214, 0.7383], ["O", 0.3685, 0.1882, 0.8005], ["O", 0.1989, 0.0904, 0.9109], ["O", 0.345, 0.157, 0.6305], ["O", 0.2253, 0.9178, 0.7576], ["Ta", 0.3536, 0.6089, 0.9256], ["Ta", 0.5211, 0.3299, 0.6553], ["O", 0.9307, 0.8061, 0.85], ["O", 0.4457, 0.5081, 0.73], ["O", 0.1423, 0.806, 0.9625], ["O", 0.8693, 0.5484, 0.7494], ["O", 0.9993, 0.0262, 0.9637], ["O", 0.053, 0.7106, 0.7969], ["O", 0.0273, 0.3116, 0.7937], ["O", 0.2463, 0.5348, 0.6897], ["O", 0.4129, 0.0374, 0.9063], ["O", 0.5257, 0.6456, 0.6755], ["Si", 0.4951, 0.9746, 0.9264], ["O", 0.6637, 0.0359, 0.9181], ["O", 0.4823, 0.4661, 0.6302], ["O", 0.1582, 0.9584, 0.6784], ["O", 0.728, 0.8764, 0.7417], ["O", 0.8082, 0.8725, 0.9075], ["Si", 0.0185, 0.9184, 0.6979], ["O", 0.8207, 0.661, 0.9654], ["O", 0.3803, 0.3487, 0.6841], ["O", 0.1609, 0.3349, 0.9668], ["O", 0.006, 0.2645, 0.6819], ["O", 0.1513, 0.633, 0.7387], ["Si", 0.4266, 0.3537, 0.7189], ["O", 0.558, 0.3964, 0.9088], ["O", 0.3424, 0.5717, 0.8791], ["O", 0.2744, 0.5343, 0.776], ["O", 0.6482, 0.918, 0.6909], ["O", 0.8546, 0.5749, 0.9182], ["Ta", 0.2316, 0.1654, 0.832], ["O", 0.5798, 0.3516, 0.7242], ["Ta", 0.1944, 0.621, 0.8648], ["O", 0.137, 0.8179, 0.9041], ["Ta", 0.7653, 0.7926, 0.8698], ["O", 0.8034, 0.0579, 0.7852], ["O", 0.2192, 0.0013, 0.8606], ["O", 0.8273, 0.1549, 0.9653], ["O", 0.6088, 0.0444, 0.7398], ["O", 0.9889, 0.4777, 0.632], ["O", 0.3036, 0.1784, 0.9644], ["Si", 0.191, 0.4315, 0.8035], ["O", 0.0022, 0.5179, 0.9636], ["O", 0.6101, 0.5942, 0.8636], ["O", 0.1786, 0.84, 0.629], ["O", 0.7189, 0.1945, 0.681], ["Ta", 0.2363, 0.0871, 0.7705], ["O", 0.7146, 0.8968, 0.8501], ["O", 0.6725, 0.474, 0.6743], ["O", 0.533, 0.6242, 0.918], ["O", 0.7005, 0.8356, 0.6307], ["Ta", 0.5692, 0.0315, 0.6989], ["O", 0.4129, 0.8039, 0.9174], ["Ta", 0.896, 0.328, 0.6618], ["O", 0.3455, 0.654, 0.631], ["O", 0.0287, 0.1164, 0.8281], ["Ta", 0.6695, 0.4993, 0.9422], ["Si", 0.7512, 0.0322, 0.7513], ["O", 0.9853, 0.9806, 0.6294], ["Ta", 0.0558, 0.7174, 0.7553], ["O", 0.989, 0.161, 0.9197], ["Si", 0.2475, 0.9866, 0.8961], ["Ta", 0.0935, 0.8029, 0.8355], ["Ta", 0.1665, 0.203, 0.9387], ["Si", 0.9714, 0.1397, 0.7963], ["O", 0.3318, 0.6407, 0.9648], ["O", 0.3461, 0.2872, 0.8634], ["O", 0.0036, 0.8052, 0.7231], ["Ta", 0.6047, 0.7362, 0.7121], ["O", 0.4753, 0.9921, 0.6303], ["O", 0.8701, 0.8464, 0.6778], ["O", 0.1948, 0.3609, 0.6321], ["O", 0.6578, 0.3242, 0.6289], ["O", 0.2713, 0.3466, 0.8141], ["Si", 0.0203, 0.207, 0.714], ["Ta", 0.8125, 0.0138, 0.9364], ["O", 0.8981, 0.4659, 0.6905], ["O", 0.8404, 0.6919, 0.6299], ["Ta", 0.2728, 0.5474, 0.7346], ["O", 0.3779, 0.8927, 0.6855], ["O", 0.4849, 0.9956, 0.9613], ["Ta", 0.0425, 0.6569, 0.933], ["O", 0.1817, 0.5201, 0.8308], ["O", 0.0403, 0.0678, 0.711], ["O", 0.0177, 0.6124, 0.8556], ["O", 0.723, 0.6486, 0.7174], ["Si", 0.8456, 0.8372, 0.643], ["O", 0.1466, 0.5782, 0.9101], ["Ta", 0.7657, 0.5012, 0.7135], ["O", 0.5233, 0.5006, 0.9662], ["O", 0.877, 0.1638, 0.7325], ["O", 0.6916, 0.8578, 0.9642], ["Ta", 0.452, 0.4578, 0.8855]]}, "definitions": "The barrier for holes is the channel's valence edge less the insulator's, and that for electrons is the insulator's conduction edge less the channel's. By our own rule, the glass's valence edge passes over one filled level for every 20 anions, which in oxides usually puts it 0.2 to 0.7 eV under the highest, and with nitrogen can put it further. Its conduction edge passes over up to as many empty levels that are spread over fewer than ten atoms.", "run_times": ["r²SCAN and HSE06 on the channel's crystal (8 atoms): 8 s on 16 vCPUs (Intel Xeon).", "melt, quench and vibrations of the glass with PET-MAD, 6 runs (104 atoms): 1,249 to 1,874 s each on 4 vCPUs (AMD EPYC, Intel Xeon).", "r²SCAN relaxation of the glass in the DFT code, 6 runs (104 atoms): 142 to 403 s each on 16 vCPUs (AMD EPYC, Intel Xeon).", "levels of the glass in the DFT code, once with HSE06 and twice with dielectric-dependent PBE0, 6 runs (104 atoms): 232 to 567 s each on 16 vCPUs (AMD EPYC, Intel Xeon).", "melt and quench of the insulator on the channel with PET-MAD, 10 runs (277 atoms): 1,370 to 3,305 s each on 16 vCPUs (AMD EPYC).", "r²SCAN relaxation of the stack in the DFT code, 10 runs (373 atoms): 238 to 424 s each on 16 vCPUs (AMD EPYC, Intel Xeon)."]}